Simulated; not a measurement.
{"step": "Ru(EtCp)(dmpd)* → Ru(cyclo[C(CHCH3)CHCHCHCH])(dmpd)* + H*", "covered_by": "H*, 16 in the cell, or 10.1 a nm²", "abbreviations": {"dmpd": "2,4-dimethylpentadienyl, C7H11", "EtCp": "ethylcyclopentadienyl, C7H9"}, "face": "Ru(0001)", "about": "Part of a network of reactions for the thermal atomic layer deposition of Ru on itself. The slab was cut from the crystal at rev-vdW-DF2's lattice (a = 2.711, c = 4.276 Å), and is 6.4 Å thick, with its lowest 50% of atoms held. In rev-vdW-DF2's tests of this slab with Cl, CO and an adatom, a finer k-mesh than the energies' moved an energy of adsorption by up to 0.01 eV (0.5%), a wider cell (where the site was the same) by 0.01 eV (0.6%), and more held layers by 0.07 eV (3.3%), where the percentages are of those energies' mean size.", "method": "Plane-wave PAW DFT in our DFT code. rev-vdW-DF2 made the structures and vibrations, from starts that learned potentials proposed, and r²SCAN+rVV10, optB88-vdW and RPBE are single points on those structures. optB88-vdW is close kin to rev-vdW-DF2, so their agreement shows little. RPBE has no dispersion, so it binds large fragments too weakly, to the slab and to each other. A star marks what is adsorbed. Energies are electronic, with no zero-point energy unless they say so. PET-MAD ran with D3 dispersion. The slab is Ru100, with its lowest 50 atoms held, in a cell of 1.59 nm² by 27.5 Å, with a dipole correction. Its k-mesh is 2×2 shifted for structures and 3×3 shifted for energies, which are extrapolated from a Gaussian smearing of 0.2 eV. Each energy had a search for lower electronic states. rev-vdW-DF2's also tested for a magnet, and the other methods have spin only where it found one. In a bond or a structure the slab's atoms are marked (s) and the layer's (l), and z is from the slab's highest atom under the layer alone. Atoms count as bonded within 1.22 times the sum of their covalent radii plus 0.1 Å, and hollows of different stacking aren't told apart. Wavenumbers are with the slab held still, so by the reduced mass the stretch of a bond to one of its atoms is too low, by up to about half where that atom is much the lighter. The layer is held still too, so the stretch of a heavy atom's bond to one of its light atoms can be several times too low. The layer's copies are spectators, and whatever the equation names is added to them. Every structure has that same count, which stay whole on the slab but are arranged anew, and its energy is taken against the layer alone, as its own search arranged it, which needn't be the lowest way. What is added can squeeze the spectators into the rest of a small cell, which can cost more than on a wide face at this coverage. Only a metal atom that is added, bare or in a complex, may bond to spectators, and not if one of its ligands is their like. Any other bond to one counts as another species, and so as another step. Whether such a layer would form, or last at a process's temperature, isn't tested here. Each reactant and product is at its lowest found, in a cell of its own with the whole layer. But Ru(EtCp)(dmpd)* was sought by landing the free molecule, so a lower form may lie behind a barrier. A path may pass through such a form, and the values still count from the given one.", "the_layer_alone_in_rev-vdW-DF2": {"copies_by_their_bonds": {"H to 3 Ru": 16}}, "search": "The learned potential PET-MAD began 18 scans and 40 guesses with the bonds half made, tried tops in 64 further arrangements of the spectators, and refined the lowest. DFT tried 3 of its lowest paths, and a lower one may exist. Moves between sites, of the spectators too, are taken to be faster than the step.", "known_errors": ["Against 15 barriers of small molecules on Ru, Rh, Ir and NiAl, derived from measurements (three are those of functionals that match molecular beams, one of them RPBE), the mean absolute error was 0.41 eV (46% of the mean size) in rev-vdW-DF2, 0.50 (55%) in r²SCAN+rVV10, 0.35 (39%) in optB88-vdW and 0.16 (18%) in RPBE. On average rev-vdW-DF2 put the 7 from the gas 0.56 eV (77%) too low, the 5 splittings on the surface 0.29 eV (31%) too low and the 3 recombinations 0.28 eV (22%) too high. In rev-vdW-DF2, 29 differences between them of over 0.2 eV (0.87 on average) were 58% off, and 86% had the right sign. So rev-vdW-DF2 missed our pass mark (0.2 eV and 25%, with differences under 50% off and 85% right in sign). RPBE met it. Trends between faces are barely tested. No measured case had a halogen, a precursor or a large ligand, or was on Mo or a silicide.", "In all 26 whole reactions that were checked against tabulated enthalpies (of metal halides, carbonyls and RuO₄), all four methods put the way from the gaseous precursor to the film too far uphill, by a mean 1.6 to 1.9 eV a molecule (47% to 57% of the mean size). Their spread doesn't show this error, and how it's shared among the steps is unknown.", "That check is of clean faces. Among spectators only two values were checked, water's binding among O on Ru and CO's barrier to burning among O on Rh (with 0.44 of a layer, against the measured 0.5), and the mean absolute error was 0.18 eV (20% of the mean size) in rev-vdW-DF2, 0.33 (37%) in r²SCAN+rVV10, 0.18 (21%) in optB88-vdW and 0.27 (30%) in RPBE. These are too few for a pass.", "A lower arrangement may exist. A fragment that is no step's reactant has seldom had such a start.", "Of 161 random states and tops on covered faces, a search twice as long from another seed found one lower by over 0.1 eV for 29 (18%), by 1.12 eV at most, and only a higher one for 25. It found one for 1 of the 2 that had none.", "In 14 random cases with no spin in the narrower cells, VASP's r²SCAN+rVV10 gave the saddles' heights over their two ends within 0.008 eV of this program's on average (1.0% of their mean size), and 0.04 eV at worst."], "outcome": "The top is a saddle that was converged on DFT's forces, with a negative curvature along its mode. DFT relaxations from its two sides gave the structures before and after it. Those could stop at 0.05 eV/Å, so either may be a shelf and no true minimum.", "top_above_the_reactants_eV": {"covered": {"rev-vdW-DF2": 0.51, "r²SCAN+rVV10": 0.45, "optB88-vdW": 0.74, "RPBE": 1.1, "range": "0.65 eV, 93% of their mean size (0.29 eV without RPBE)"}, "clean": {"rev-vdW-DF2": 0.31, "r²SCAN+rVV10": 0.33, "optB88-vdW": 0.43, "RPBE": 0.55}}, "top_above_the_free_molecule_eV": {"covered": {"rev-vdW-DF2": -0.8, "r²SCAN+rVV10": -1.2, "optB88-vdW": -0.7, "RPBE": 1.63, "range": "2.83 eV, 261% of their mean size (0.50 eV without RPBE)", "signs": "differ, but only by RPBE's"}, "clean": {"rev-vdW-DF2": -1.19, "r²SCAN+rVV10": -1.6, "optB88-vdW": -1.06, "RPBE": 1.18}}, "rise_of_the_top_from_the_clean_face_eV": {"rev-vdW-DF2": 0.39, "r²SCAN+rVV10": 0.4, "optB88-vdW": 0.37, "RPBE": 0.45, "range": "0.08 eV, 20% of their mean size (0.03 eV without RPBE)", "signs": "agree"}, "rates": {"about": "By transition-state theory, at kT/h over the highest in free energy of the top and the two sides, with no tunnelling, diffusion or count of equivalent paths. Where two fragments meet, a constant is per site, and is to be multiplied by both coverages. The adsorbate's atoms vibrate harmonically on a rigid slab, with imaginary modes and those under 50 cm⁻¹ raised to that, which understates the entropy of what is loosely bound. They leave out the layer's own vibrations and the entropy of its arrangements. The products apart have no energy here, so no rise to them is counted.", "°C": [200, 300, 400], "forward": {"rev-vdW-DF2_zero_point_change_to_the_top_eV": -0.18, "rev-vdW-DF2_prefactor_over_the_top_at_300_°C_per_s": "1.5e+12", "log10_rate_constant_per_s": {"rev-vdW-DF2": [8.5, 9.2, 9.7], "r²SCAN+rVV10": [9.2, 9.8, 10.2], "optB88-vdW": [6.1, 7.3, 8.1], "RPBE": [2.2, 4.0, 5.3], "range": [7.0, 5.8, 4.9], "range_without_RPBE": [3.1, 2.5, 2.1]}}, "from_the_gas": {"about": "Of an ideal gas that is trapped at every collision, and then either leaves or takes this step, on 15 sites a nm². It assumes a free way to where the path begins, which may be a ready hole in the layer, so the real chance may be orders of magnitude lower.", "collisions_per_site_and_s_at_10_Pa": [4700.0, 4300.0, 4000.0], "log10_chance_per_collision_if_the_way_in_is_free": {"rev-vdW-DF2": [0.0, 0.0, 0.0], "r²SCAN+rVV10": [0.0, 0.0, 0.0], "optB88-vdW": [0.0, 0.0, 0.0], "RPBE": [-21.4, -18.5, -16.4], "range": [21.4, 18.5, 16.4], "range_without_RPBE": [0.0, 0.0, 0.0]}}}, "in_rev-vdW-DF2": {"apart": {"Ru(EtCp)(dmpd)*": "H to 1 Ru (×2)", "H*": "H to 3 Ru"}, "along_the_path": {"before": {"eV_against_the_top_on_the_structures_mesh": -0.24, "parting_C24–H26_Å": 1.14, "bonded": "H to 1 Ru; C to 1 Ru (×4)"}, "top": {"eV_against_the_top_on_the_structures_mesh": 0.0, "parting_C24–H26_Å": 1.44, "bonded": "C to 1 Ru (×4); H to 1 Ru"}, "after": {"eV_against_the_top_on_the_structures_mesh": -0.59, "parting_C24–H26_Å": 2.37, "bonded": "C to 1 Ru (×5); H to 3 Ru"}}, "at_the_top": {"bonds_to_the_slab_Å": {"C24–Ru(s)": [2.37], "H26–Ru(s)": [1.71], "C28–Ru(s)": [2.29], "C32–Ru(s)": [2.5], "C34–Ru(s)": [2.33]}, "own_bonds_Å": {"Ru1–C2": 2.13, "Ru1–C5": 2.16, "C2–C5": 1.44, "C5–C6": 1.51, "Ru1–C10": 2.19, "C5–C10": 1.43, "Ru1–C12": 2.15, "C10–C12": 1.44, "Ru1–C13": 2.15, "C12–C13": 1.43, "C12–C16": 1.51, "C20–C24": 1.52, "Ru1–C27": 2.33, "C24–C27": 1.47, "Ru1–C28": 2.33, "C27–C28": 1.47, "Ru1–C30": 2.23, "C28–C30": 1.46, "Ru1–C32": 2.21, "C30–C32": 1.45, "Ru1–C34": 2.24, "C27–C34": 1.47, "C32–C34": 1.47}, "bader_charge_e": -0.03, "bader_charges_e": {"Ru1": 0.68, "C2": -0.11, "C5": -0.07, "C6": 0.03, "C10": -0.1, "C12": -0.07, "C13": -0.11, "C16": 0.03, "C20": 0.03, "C24": -0.08, "C27": -0.1, "C28": -0.2, "C30": -0.17, "C32": -0.19, "C34": -0.22}, "work_function_eV": {"the_layer_alone": 5.28, "with_it": 3.88}, "wavenumbers_cm-1": "845i 34 38 43 71 74 81 94 141 146 174 181 185 203 209 225 230 239 280 296 328 364 374 410 418 423 431 436 450 475 511 529 542 569 597 613 705 730 753 772 773 808 833 847 850 851 906 920 945 955 959 964 968 980 994 1010 1012 1017 1017 1036 1044 1108 1149 1176 1189 1243 1266 1283 1291 1326 1343 1352 1357 1361 1369 1381 1417 1422 1424 1431 1434 1444 1450 1468 1478 1740 2915 2933 2934 2935 2976 2989 2990 2998 3004 3015 3016 3019 3042 3087 3102 3105 3105 3134 3146", "to_the_nearest_spectators_Å": ["H26–H(l) 2.43", "H31–H(l) 2.51", "H33–H(l) 2.52"], "structure_Å": "Ru1 0.00 0.00 4.15; C2 -0.43 -1.61 5.49; H3 0.40 -1.85 6.15; H4 -0.90 -2.49 5.05; C5 -1.32 -0.52 5.78; C6 -2.81 -0.69 5.67; H7 -3.22 -1.06 6.62; H8 -3.06 -1.44 4.90; H9 -3.33 0.25 5.42; C10 -0.81 0.80 6.03; H11 -1.55 1.59 6.13; C12 0.55 1.23 5.83; C13 1.59 0.29 5.57; H14 1.75 -0.59 6.19; H15 2.53 0.72 5.19; C16 0.81 2.71 5.73; H17 1.11 3.10 6.72; H18 -0.08 3.27 5.41; H19 1.63 2.92 5.04; C20 -2.49 2.63 3.06; H21 -1.76 3.34 2.63; H22 -3.48 3.09 2.96; H23 -2.27 2.51 4.13; C24 -2.45 1.28 2.36; H25 -3.13 0.57 2.86; H26 -3.50 1.29 1.36; C27 -1.14 0.64 2.23; C28 0.17 1.30 2.22; H29 0.35 2.34 2.50; C30 1.20 0.26 2.29; H31 2.26 0.45 2.47; C32 0.56 -1.04 2.29; H33 1.03 -2.00 2.47; C34 -0.89 -0.81 2.26; H35 -1.65 -1.56 2.48; Ru(s) -2.47 1.47 0.00; Ru(s) 0.25 1.49 -0.06; Ru(s) 1.56 -0.87 0.01; Ru(s) -1.12 -0.90 -0.06; H(l) -5.17 3.01 1.00; H(l) 4.30 0.67 1.04; H(l) 1.59 -4.00 1.04"}}, "notes": ["In RPBE the reactant lies above the free molecule at this structure, so barriers and rates from that state mean little there."], "doubts": ["The barrier to getting through the layer from the gas has no estimate here, and may be what limits this step."], "run_times": ["a search for a fragment's layers with the learned potential PET-MAD (138 atoms): 2,236 s on 16 vCPUs (AMD EPYC).", "anneals by molecular dynamics, and relaxations with a learned potential, and not DFT (116 atoms): 110 s on one shared H100.", "relaxations with a learned potential, and not DFT (116 atoms): 1 s on one shared H100.", "rev-vdW-DF2 relaxation of a slab in our DFT code, 5 runs (116 atoms): 65 to 98 s each on 16 vCPUs (AMD EPYC).", "rev-vdW-DF2 single point on a slab in our DFT code, with a search for lower electronic states, 4 runs (116 to 151 atoms): 39 to 1,416 s each on 16 vCPUs (AMD EPYC).", "a search for a fragment's poses with the learned potential PET-MAD (135 atoms): 786 s on 16 vCPUs (AMD EPYC).", "a search for a step's saddles with the learned potential PET-MAD, 2 runs (135 to 151 atoms): 1,796 to 1,896 s each on 16 vCPUs (AMD EPYC).", "a search for a fragment's poses among spectators with the learned potential PET-MAD (151 atoms): 522 s on 16 vCPUs (AMD EPYC).", "rev-vdW-DF2 search for a saddle and its ends in our DFT code, with the learned potential PET-MAD choosing the steps (151 atoms): 2,522 s on 16 vCPUs (AMD EPYC).", "r²SCAN+rVV10 single point on a slab in our DFT code, with a search for lower electronic states, 2 runs (116 to 151 atoms): 326 to 613 s each on 16 vCPUs (AMD EPYC).", "optB88-vdW single point on a slab in our DFT code, with a search for lower electronic states, 2 runs (116 to 151 atoms): 128 to 196 s each on 16 vCPUs (AMD EPYC).", "RPBE single point on a slab in our DFT code, with a search for lower electronic states, 2 runs (116 to 151 atoms): 71 to 131 s each on 16 vCPUs (AMD EPYC).", "rev-vdW-DF2 force constants of an adsorbate by finite differences in our DFT code, 6 runs (151 atoms): 1,459 to 2,050 s each on 16 vCPUs (AMD EPYC, Intel Xeon)."]}